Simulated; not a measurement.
{"formula": "Hg2SnGeAs4", "space_group": "I-4", "property": "phonon-limited electrical resistivity", "method": {"name": "An attempt at harmonic phonons and their coupling to the electrons by linear response in PBEsol, with spin–orbit coupling", "program": "dft", "known_error": "In our tests on 16 heavy metals it gave 0.6 to 1.3 times the measured resistivities, and typically 0.85 times."}, "notes": ["It's in PBEsol since we don't run r²SCAN's linear response with spin–orbit coupling."], "caution": "Some of these results are doubtful; see the notes after them.", "structure": {"cell": {"a": 6.03, "c": 11.676}, "sites": [["Hg", "2a", 0, 0, 0], ["Hg", "2c", 0, 0.5, 0.25], ["Sn", "2b", 0, 0, 0.5], ["Ge", "2d", 0, 0.5, 0.75], ["As", "8g", 0.235, 0.2639, 0.6306]], "relaxed_in": "r²SCAN+rVV10", "starting_structure": "a calculated one from the Open Quantum Materials Database"}, "values": {"resistivity_300K_microohm_cm": null}, "ground_state": {"method": "r²SCAN+rVV10", "program": "dft", "energy_above_hull_meV_per_atom": 38, "magnetic_order": "none"}, "notes_on_the_results": {"notes": ["No value is given. On its mesh of k-points, and without spin–orbit coupling, PBEsol gives it a gap of about 0.1 eV, so the linear response wasn't started. The crystal may be a semiconductor, or a semimetal whose small pockets that mesh misses.", "The run wasn't on the structure given, but on the one to which it relaxes again in PBEsol without dispersion forces or spin–orbit coupling.", "The remaining notes are on the crystal's structure and ground state.", "The ground state's bands, in r²SCAN+rVV10, touch or overlap only slightly, and that functional can close a real gap."]}, "run_times": {"this_property": ["PBEsol single point, 3 runs (8 atoms): from 7 s (4×4×4 k-mesh) to 15 s (200 k-points) on 4 vCPUs (Intel Xeon), summing to 37 s.", "PBEsol relaxation (8 atoms, 5×5×5 k-mesh, 5 steps): 17 s on 4 vCPUs (Intel Xeon).", "Together these used 3.6 vCPU-minutes."]}}